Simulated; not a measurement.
{"formula": "TlAsO3", "space_group": "P-31c", "property": "relaxed structure and formation energy", "method": {"name": "r²SCAN+rVV10", "program": "our DFT code", "known_error": "On layered crystals in our tests, it missed measured formation enthalpies by 0.08 eV per atom and volumes by 1.9% on average. Its competing phases and elements may have used any of our builds. Put on one zero, their energies agreed within 0.13 meV per atom in nine of ten, but about one magnetic run in fifty ended in another state."}, "notes": ["A learned potential took the relaxation's first steps, and DFT finished it. No distortion of lower symmetry was looked for, except any that an order of spins or orbitals brings, so the crystal may be unstable against one.", "The values with spin–orbit coupling rest on a further run, with no atom moved. All the others leave it out. In our tests on six compounds, our DFT code and VASP differed by 0.01 eV per atom on average in the coupling's effect on the formation energy.", "The hull is built from a list of measured and predicted phases of these elements, in the same method. Most of those were relaxed by a learned potential and then loosely by DFT, which in a few left the potential's cell as it was.", "Without spin–orbit coupling, which lowers free atoms of Tl, Pb, Bi and Po, the cohesive energy is too high.", "A label such as As1 counts that element's sites, in the structure's order.", "The formation energy is relative to hcp Tl, grey As and O₂ molecules.", "The gap in r²SCAN+rVV10 is typically 20 to 30% too narrow, by our tests.", "With spin–orbit coupling a gap in r²SCAN+rVV10 is usually too narrow, so it needn't be nearer the real one than the gap without."], "structure": {"cell": {"a": 4.878, "c": 15.097}, "sites": [["Tl", "4f", "1/3", "2/3", 0.5728], ["As", "2a", 0, 0, 0.25], ["As", "2c", "1/3", "2/3", 0.25], ["O", "12i", 0.0488, 0.3333, 0.1816]], "relaxed_in": "r²SCAN+rVV10", "before_relaxation": {"source": "a calculated one from the Alexandria database", "space_group": "P-31c", "cell": {"a": 4.982, "c": 16.52}, "sites": [["Tl", "4f", "1/3", "2/3", 0.5863], ["As", "2a", 0, 0, 0.25], ["As", "2c", "1/3", "2/3", 0.25], ["O", "12i", 0.0518, 0.3333, 0.186]]}}, "values": {"formation_energy_eV_per_atom": -1.29, "energy_above_hull_meV_per_atom": 0, "cohesive_energy_eV_per_atom": 4.08, "band_gap_eV": 2.46, "gap_is_direct": false, "least_direct_gap_eV": 2.89, "density_g_per_cm3": 6.99, "volume_Å3_per_atom": 15.55, "magnetic_order": "none", "formation_energy_with_spin_orbit_eV_per_atom": -1.258, "band_gap_with_spin_orbit_eV": 2.33, "least_direct_gap_with_spin_orbit_eV": 2.75, "dimensions_of_bonding": 2, "is_polar": false, "nearest_neighbours_Å": {"As–O": 1.84, "Tl–O": 2.48}, "neighbours": {"Tl": "3 O at 2.48 Å [TlO₃ trigonal pyramid]", "As1": "6 O at 1.84 Å [AsO₆ octahedron, angles 80 to 98°]", "As2": "6 O at 1.84 Å [AsO₆ octahedron, angles 80 to 98°]", "O": "2 As at 1.84 Å (100° apart) and 1 Tl at 2.48 Å"}, "shortest_distances_of_other_pairs_Å": {"Tl–Tl": 3.57}, "lowest_mixture_of_other_formulas": [{"formula": "TlAs2O6", "space_group": "P-31m", "share_of_atoms": 0.554, "formation_energy_eV_per_atom": -1.296, "structure_is_from": "OQMD"}, {"formula": "Tl3AsO4", "space_group": "P6_3", "share_of_atoms": 0.369, "formation_energy_eV_per_atom": -1.202, "structure_is_from": "the Materials Project"}, {"formula": "As2O3", "space_group": "P2_1/c", "share_of_atoms": 0.077, "formation_energy_eV_per_atom": -1.299, "structure_is_from": "the Materials Project"}], "energy_above_that_mixture_meV_per_atom": -28}, "notes_on_the_results": {"notes": ["Through its 3 O, Tl shares corners with 6 As. Through its 6 O, each As shares edges with 3 As, and corners with 6 Tl.", "The strongest bonds, judged by their lengths, form layers, and the shortest contact between those is Tl–Tl at 3.57 Å.", "Another structure of this formula, one built by analogy with a form of TlSbO₃, in space group R-3, lies 1 meV per atom above the crystal, which counts as a tie, and has nearly the same volume.", "No moments survive from a start with parallel spins.", "The band gap is indirect, from Γ to a point near k = (0.33, 0.33, 0.33). The least direct gap lies at Γ. Here k is in the reciprocal axes of the conventional cell."]}, "run_times": {"relaxation_and_ground_state": ["The learned potential PET-MAD, first guess at the structure, which DFT may not use (20 atoms): 17 s on 4 vCPUs (AMD EPYC).", "Our DFT code, r²SCAN+rVV10 single point, 2 runs (20 atoms): 14 s (32 k-points) and 26 s (48 k-points, spin-polarised) on 4 vCPUs (Intel Xeon).", "Our DFT code, r²SCAN+rVV10 relaxation, 3 runs (20 atoms): from 9 s (48 k-points, 9 steps) to 12 s (48 k-points, 2 steps) on 16 vCPUs, summing to 30 s.", "Our DFT code, r²SCAN+rVV10 single point with band energies, 2 runs (20 atoms, 48 k-points): 8 s (bands at 20 k-points) and 10 s (bands at 37 k-points) on 16 vCPUs (Intel Xeon).", "Our DFT code, r²SCAN+rVV10 single point with band energies (20 atoms, 48 k-points, bands at 6 k-points): 16 s on 4 vCPUs (Intel Xeon).", "Our DFT code, r²SCAN+rVV10+SOC single point with band energies, 2 runs (20 atoms, 32 k-points): 10 s (bands at 10 k-points) and 13 s (with a search for the band edges over many further k-points) on 16 vCPUs (Intel Xeon).", "Together these used 24 vCPU-minutes."]}}